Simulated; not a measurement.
{"fragment": "C2", "formula": "C2", "face": "Ru(10-15)", "about": "Part of a network of reactions for the thermal atomic layer deposition of Ru on itself. The slab was cut from the crystal at rev-vdW-DF2's lattice (a = 2.711, c = 4.276 Å), and is 7.2 Å thick, with its lowest 50% of atoms held. It has narrow (0001) terraces, between steps of both close-packed sorts. In rev-vdW-DF2's tests of this slab with Cl, CO and an adatom, a finer k-mesh than the energies' moved an energy of adsorption by up to 0.01 eV (0.6%), a wider cell (where the site was the same) by 0.01 eV (0.6%), and more held layers by 0.13 eV (7.0%), where the percentages are of those energies' mean size.", "method": "Plane-wave PAW DFT. rev-vdW-DF2 made the structures and vibrations, from starts that learned potentials proposed, and r²SCAN+rVV10, optB88-vdW and RPBE are single points on those structures. optB88-vdW is close kin to rev-vdW-DF2, so their agreement shows little, and RPBE has no dispersion, so it binds large fragments too weakly. A star marks what is adsorbed. Each fragment is alone in its cell on a clean face, where a film that grows is crowded and rough. Energies are electronic, with no zero-point energy unless they say so. The slab is Ru80, with its lowest 40 atoms held, in a cell of 1.35 nm² by 20 Å, with a dipole correction. Its k-mesh is 2×2 shifted for structures and 3×3 for energies, which are extrapolated from a Gaussian smearing of 0.2 eV. Each energy had a search for lower electronic states. rev-vdW-DF2's also tested for a magnet, and the other methods have spin only where it found one. Free molecules and solids were relaxed in rev-vdW-DF2 too, in cells and meshes of their own, and each method has one cutoff for them and the slab. Atoms count as bonded within 1.22 times the sum of their covalent radii plus 0.1 Å, and hollows of different stacking aren't told apart. Wavenumbers are with the slab held still, so by the reduced mass the stretch of a bond to one of its atoms is too low, by up to about half where that atom is much the lighter.", "search": "The learned potential PET-MAD relaxed 40 starts, which were made by docking it at random sites. It then tried 16 changes to the lowest. Another learned potential relaxed 48 more starts. DFT relaxed 2 of the proposed structures.", "known_errors": ["Against 9 binding energies of H, O and small molecules on Ru, Rh and Ir, derived from measurements, the mean absolute error was 0.33 eV (29% of the mean size) in rev-vdW-DF2, 0.49 (43%) in r²SCAN+rVV10, 0.33 (29%) in optB88-vdW and 0.29 (25%) in RPBE. In rev-vdW-DF2, all of them were too strong. RPBE's error is mostly that of NH₃ and two alkanes, which it binds too weakly or not at all. In rev-vdW-DF2, 7 differences between them of over 0.2 eV (0.61 on average) were 25% off, and 100% had the right sign. So rev-vdW-DF2 missed our pass mark (0.2 eV and 25%, with differences under 50% off and 85% right in sign). Trends between faces are barely tested. No measured case had a halogen, a precursor or a large ligand, or was on Mo or a compound.", "No measured case had B, Si, P, a bare cluster or a C–C scission, and the error in an energy of formation grows with each atom.", "A random 75 early fragments were searched again, about three times as hard and from another seed. In rev-vdW-DF2 that found a state over 0.1 eV lower (3% of a mean formation energy) in 6 of them, by at most 0.8 eV. The larger ones among them had had about 50 to 65 starts on PET-MAD, where later ones have 112."], "formation_energy_eV": {"reaction": "2 CH4(g) → C2* + 4 H2(g)", "rev-vdW-DF2": 1.92, "r²SCAN+rVV10": 2.09, "optB88-vdW": 2.05, "RPBE": 2.64, "range": "0.72 eV, 33% of their mean size (0.17 eV without RPBE)", "signs": "agree"}, "formation_energy_per_atom_eV": {"rev-vdW-DF2": 0.96, "r²SCAN+rVV10": 1.05, "optB88-vdW": 1.02, "RPBE": 1.32}, "in_rev-vdW-DF2": {"bonded": "C to 3 Ru; C to 4 Ru", "bonds_to_the_slab_Å": {"C1–Ru(s)": [1.96, 2.15, 2.15], "C2–Ru(s)": [2.04, 2.04, 2.52, 2.52]}, "own_bonds_Å": {"C1–C2": 1.36}, "bader_charge_e": -0.92, "bader_charges_e": {"C1": -0.52, "C2": -0.4}, "work_function_eV": {"clean": 4.87, "with_it": 4.98}, "d_band_centre_of_the_bonded_atoms_when_clean_eV": -1.45, "largest_move_of_a_slab_atom_Å": 0.13, "wavenumbers_cm-1": "292 295 336 374 560 1299", "poses_and_their_eV_above_it_on_the_structures_mesh": [["C to 3 Ru; C to 4 Ru", 0.0], ["C to 3 Ru (×2)", 0.32]], "structure_Å": "C1 0.00 0.00 0.06; C2 1.31 0.14 0.42; Ru(s) 0.32 1.45 -1.50; Ru(s) 0.62 -1.34 -1.50; Ru(s) -1.82 -0.20 -0.64; Ru(s) 2.61 1.63 -0.10; Ru(s) 2.90 -1.03 -0.10"}, "run_times": ["a search for a fragment's poses with the learned potential PET-MAD (82 atoms): 102 s on 16 vCPUs (AMD EPYC).", "relaxations with a learned potential, and not DFT (82 atoms): 7 s on one shared H100.", "rev-vdW-DF2 relaxation of a slab, 3 runs (80 to 82 atoms): 45 to 69 s each on 16 vCPUs (AMD EPYC).", "rev-vdW-DF2 single point on a slab, with a search for lower electronic states, 3 runs (80 to 82 atoms): 34 to 387 s each on 16 vCPUs (AMD EPYC).", "r²SCAN+rVV10 single point on a slab, with a search for lower electronic states, 2 runs (80 to 82 atoms): 133 to 246 s each on 16 vCPUs (AMD EPYC).", "optB88-vdW single point on a slab, with a search for lower electronic states, 2 runs (80 to 82 atoms): 45 to 68 s each on 16 vCPUs (AMD EPYC).", "RPBE single point on a slab, with a search for lower electronic states, 2 runs (80 to 82 atoms): 31 to 52 s each on 16 vCPUs (AMD EPYC, Intel Xeon).", "rev-vdW-DF2 force constants of an adsorbate by finite differences in the DFT code (82 atoms): 272 s on 16 vCPUs (AMD EPYC)."]}